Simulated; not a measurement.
{"formula": "Hg2Ge2AsP3", "space_group": "C2", "property": "point defect", "of": {"defect": "Sb on Ge's site"}, "method": {"name": "HSE06 supercell at one k-point, with the atoms held where r²SCAN left them after a search in PBEsol, and corrected for its size", "program": "VASP 6.6.1, with our DFT code for the band gap and the permittivities, and pydefect 0.10.1 for the correction", "known_error": "Twenty donors' levels were 0.13 eV from measured ones on average, but the eight deeper than 0.1 eV were 0.3 off and the worst 1.2; those tests had no host whose gap r²SCAN closes."}, "notes": ["A shallow level's depth isn't the hybrid's own, since the model takes its mass and permittivity from the study in r²SCAN.", "The remaining notes are on the crystal's structure and ground state.", "The ground state's two gaps alone don't show whether spin–orbit coupling has inverted the bands."], "caution": "Some of these results are doubtful; see the notes after them.", "values": {"host_band_gap_eV": 0.49, "stable_charges": [1, 0], "transition_levels": [{"charges": "+1/0", "above_valence_band_eV": 0.49, "below_conduction_band_eV": 0.0, "kind": "shallow donor"}]}, "structure": {"cell": {"a": 12.421, "b": 5.773, "c": 5.803, "beta": 117.37}, "sites": [["Hg", "4c", 0.1303, 0, 0.8684], ["Ge", "4c", 0.1263, 0.4854, 0.38], ["As", "2a", 0, 0.7164, 0], ["P", "2b", 0, 0.2701, 0.5], ["P", "4c", 0.2494, 0.2365, 0.282]], "relaxed_in": "r²SCAN", "starting_structure": "a calculated one from the Open Quantum Materials Database"}, "ground_state": {"method": "r²SCAN", "program": "our DFT code", "energy_above_hull_meV_per_atom": 22, "magnetic_order": "none"}, "notes_on_the_results": {"notes": ["Charges from +1 to −1 were calculated, in a supercell of 48 atoms whose images lie 10.7 Å apart. There, at one mean-value k-point, away from Γ, VASP relaxed eleven defect structures with PBEsol, and then, with r²SCAN, the best at each charge that the defect held. A relaxation stops, often at its first step in the second functional, once it is predicted to gain under 4 meV more in the first or 8 meV in the second, and that gain is counted. One that runs out of steps may have up to 50 meV left. The size correction (after Kumagai and Oba) uses a static permittivity of 19 to 21 by axis, from our DFT code's perturbation theory with r²SCAN. That functional gives this crystal a direct gap of only 0.09 eV, so the permittivity is a rough one, from a coarse k-mesh that avoids the points of high symmetry.", "VASP then ran HSE06 on two of the defect's structures and on the perfect cell, with the atoms held. Those are the states that were stable in r²SCAN or might become so, and the hybrid hasn't tested any other charge. The valence-band top is the perfect cell's highest level, moved by r²SCAN's step from its k-point to the true top, and the gap of 0.5 eV is HSE06's by our DFT code. Spin–orbit coupling is left out, and may narrow that gap by up to a few tenths of an eV.", "As the Fermi level rises through the gap, the defect's charge goes from +1 to 0. (+1/0) is shallow: no deeper state of its electron was found, and a hydrogen-like model with a calculated band mass of 0.056 free-electron masses binds it by under 0.01 eV. No negative state was found to be stable in the gap.", "Counting from the valence-band top, the study from r²SCAN's energies, in the same gap, has (+1/0) shallow, under 0.01 eV from the conduction-band bottom by a hydrogen-like model.", "At a charge of +1, it has 3 P at 2.50 Å and 1 As at 2.59 Å, where Ge had 3 P at 2.35 Å and 1 As at 2.43 Å.", "With so narrow a gap in r²SCAN the bands are far from parabolic, so the band mass is rough, and so is a shallow level's depth. Only the nearest neighbours are listed, so longer bonds may be left out.", "The remaining notes are on the crystal's structure and ground state.", "In r²SCAN, a gap as narrow as this crystal's is often half the real one, or less."]}, "run_times": {"this_property": ["Our DFT code, r²SCAN single point (8 atoms, 48 k-points): 9 s on 4 vCPUs (Intel Xeon Platinum 8488C).", "Our DFT code, HSE06 single point (8 atoms, 75 k-points): 58 s on 16 vCPUs (AMD EPYC).", "Our DFT code, HSE06 single point with band energies (8 atoms, 75 k-points, bands at 5 k-points): 1.8 min on 16 vCPUs (AMD EPYC).", "Our DFT code, r²SCAN single point with band energies (8 atoms, 5×5×5 k-mesh, bands at 4 k-points): 12 s on 4 vCPUs (AMD EPYC).", "Our DFT code, r²SCAN DFPT permittivity and Born charges with their ground state (8 atoms, 50 k-points): 1.9 min on 16 vCPUs (AMD EPYC).", "Our DFT code, r²SCAN DFPT Γ-point phonons with their ground state (8 atoms, 50 k-points): 11 min on 16 vCPUs (AMD EPYC).", "pydefect, finite-size charge corrections, 11 runs: 2 to 3 s each on 4 vCPUs (AMD EPYC), summing to 26 s.", "Its runs, timed or not, include those on the perfect crystal, and the semilocal search for the defect's structures."]}}